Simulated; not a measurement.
{"formula": "Ge2ON2", "space_group": "Cmc2_1", "property": "electric field gradients and quadrupole couplings", "method": {"name": "r²SCAN", "program": "dft", "known_error": "In our tests on 74 crystals, 83 quadrupole couplings of various elements lay typically 10% from the measured ones, and within 25% four times in five, though small ones can be far off."}, "notes": ["The gradients are for atoms at rest. Vzz is the tensor's principal value of largest size. A coupling is the size of eQVzz/h, for the isotope's tabulated quadrupole moment Q (Stone, IAEA, INDC(NDS)-0833, 2021). A site's number counts its element's sites in the structure's order.", "The remaining notes are on the crystal's structure and ground state.", "A crystal with this formula and space group has been made, but this one began from another, predicted structure, and needn't have the same arrangement of atoms.", "The gap in r²SCAN is typically 20 to 30% too narrow, by our tests."], "caution": "The crystal's structure or ground state is in some doubt; see the notes after the results.", "values": {"sites": {"Ge1": {"Vzz_1e21_V_per_m2": 3.41, "asymmetry": 0.73, "isotope": "73Ge", "quadrupole_coupling_size_MHz": 16.2, "highest_NQR_line_MHz": 2.57}, "Ge2": {"Vzz_1e21_V_per_m2": 2.5, "asymmetry": 0.51, "isotope": "73Ge", "quadrupole_coupling_size_MHz": 11.9, "highest_NQR_line_MHz": 1.93}, "O": {"Vzz_1e21_V_per_m2": 11.6, "asymmetry": 0.61, "isotope": "17O", "quadrupole_coupling_size_MHz": 7.2, "highest_NQR_line_MHz": 2.03}, "N1": {"Vzz_1e21_V_per_m2": -8.19, "asymmetry": 0.05, "Vzz_axis": "at 84° to its shortest bond (to Ge)", "isotope": "14N", "quadrupole_coupling_size_MHz": 4.05, "highest_NQR_line_MHz": 3.08}, "N2": {"Vzz_1e21_V_per_m2": -8.56, "asymmetry": 0.06, "Vzz_axis": "at 88° to its shortest bond (to Ge)", "isotope": "14N", "quadrupole_coupling_size_MHz": 4.23, "highest_NQR_line_MHz": 3.23}}}, "structure": {"cell": {"a": 3.063, "b": 17.638, "c": 4.841}, "sites": [["Ge", "4a", 0, 0.0574, 0], ["Ge", "4a", 0, 0.2912, 0.3074], ["O", "4a", 0, 0.0337, 0.3534], ["N", "4a", 0, 0.2271, 0.6136], ["N", "4a", 0, 0.3901, 0.4239]], "relaxed_in": "r²SCAN", "starting_structure": "a calculated one from the Materials Project"}, "ground_state": {"method": "r²SCAN", "program": "dft", "energy_above_hull_meV_per_atom": 34, "magnetic_order": "none"}, "notes_on_the_results": {"notes": ["By Löwdin's projections, N1's p orbital along the axis of Vzz holds 1.73 electrons, and the two across it 1.37 each on average; N2's p orbital along the axis of Vzz holds 1.74 electrons, and the two across it 1.37 each on average. These counts move charge from anions to cations, so they compare only between sites with like neighbours, and to about 0.03 electron. In our tests such counts followed large changes of a gradient, but not always those of about 10%.", "The remaining notes are on the crystal's structure and ground state.", "The crystal's relaxation moved far from the starting structure.", "Another structure of this formula, a measured one (COD 1001224) in space group Cmc2_1 too but with its atoms arranged differently, lies 30 meV per atom below the crystal."]}, "run_times": {"this_property": ["r²SCAN single point with electric field gradients (10 atoms, 336 k-points): 19 s on 4 vCPUs (Intel Xeon).", "r²SCAN single point (10 atoms, 336 k-points): 27 s on 4 vCPUs (Intel Xeon).", "Together these used 3.1 vCPU-minutes."]}}